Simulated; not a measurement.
{"formula": "Fr2SnCl4", "space_group": "I4/mmm", "property": "electric field gradients and quadrupole couplings", "method": {"name": "r²SCAN+rVV10", "program": "dft", "known_error": "In our tests on 74 crystals, 83 quadrupole couplings of various elements lay typically 10% from the measured ones, and within 25% four times in five, though small ones can be far off."}, "notes": ["The gradients are for atoms at rest. Vzz is the tensor's principal value of largest size. A coupling is the size of eQVzz/h, for the isotope's tabulated quadrupole moment Q (Stone, IAEA, INDC(NDS)-0833, 2021). A site's number counts its element's sites in the structure's order.", "Spin–orbit coupling is left out, which can move the gradients at and beside Sn. In our tests it moved some heavy elements' by next to nothing, and Bi's in Bi₂Se₃ by over half.", "We haven't compared a gradient at Fr with measurement, so the known error doesn't cover it.", "The remaining notes are on the crystal's structure and ground state.", "Nearly all the compounds of Fr from which the hull is built are copies of like elements' compounds, so a missing competing phase is likelier than usual.", "The gap of a halide in r²SCAN+rVV10 is typically 25 to 35% too narrow, by our tests.", "With spin–orbit coupling a gap in r²SCAN+rVV10 is usually too narrow, so it needn't be nearer the real one than the gap without."], "structure": {"cell": {"a": 5.507, "c": 17.513}, "sites": [["Fr", "4e", 0, 0, 0.3587], ["Sn", "2a", 0, 0, 0], ["Cl", "4c", 0, 0.5, 0], ["Cl", "4e", 0, 0, 0.1607]], "relaxed_in": "r²SCAN+rVV10", "starting_structure": "a guess, made by putting other elements into another crystal's structure, with its cell estimated from like compounds, by learned potentials and a fit to DFT's volumes"}, "values": {"sites": {"Fr": {"Vzz_1e21_V_per_m2": -5.27, "asymmetry": 0.0}, "Sn": {"Vzz_1e21_V_per_m2": 0.124, "asymmetry": 0.0}, "Cl1": {"Vzz_1e21_V_per_m2": 9.52, "asymmetry": 0.11, "Vzz_axis": "at right angles to c (towards a neighbouring Sn)", "isotope": "35Cl", "quadrupole_coupling_size_MHz": 18.8, "highest_NQR_line_MHz": 9.42}, "Cl2": {"Vzz_1e21_V_per_m2": 4.67, "asymmetry": 0.0, "Vzz_axis": "along c (towards a neighbouring Sn)", "isotope": "35Cl", "quadrupole_coupling_size_MHz": 9.23, "highest_NQR_line_MHz": 4.62}}}, "ground_state": {"method": "r²SCAN+rVV10", "program": "dft", "energy_above_hull_meV_per_atom": 21, "magnetic_order": "none"}, "notes_on_the_results": {"notes": ["By Löwdin's projections, Cl1's p orbital along the axis of Vzz holds 1.69 electrons, and the two across it 1.93 each on average; Cl2's p orbital along the axis of Vzz holds 1.80 electrons, and the two across it 1.94 each on average. These counts move charge from anions to cations, so they compare only between sites with like neighbours, and to about 0.03 electron. In our tests such counts followed large changes of a gradient, but not always those of about 10%."]}, "run_times": {"this_property": ["r²SCAN+rVV10 single point with electric field gradients (7 atoms, 147 k-points): 25 s on 4 vCPUs (Intel Xeon).", "r²SCAN+rVV10 single point (7 atoms, 147 k-points): 30 s on 4 vCPUs (Intel Xeon).", "Together these used 3.7 vCPU-minutes."]}}